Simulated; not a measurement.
{"formula": "C4H18B12", "space_group": "C2/c", "property": "relaxed structure and formation energy", "method": {"name": "r²SCAN+rVV10", "program": "dft", "known_error": "On molecular and organic crystals with hydrogen in our tests, none with a Hubbard U, it put 14 formation energies 0.1 eV per atom below their measured enthalpies, and made volumes 5% too small, on average. Its competing phases and elements may have used any of our builds. Put on one zero, their energies agreed within 0.13 meV per atom in nine of ten, but about one magnetic run in fifty ended in another state."}, "notes": ["The hull is built from a list of measured and predicted phases of these elements, in the same method. Most of those were relaxed by a learned potential and then loosely by DFT, which in a few left the potential's cell as it was.", "The formation energy leaves out zero-point energy, which matters with so much hydrogen.", "The cohesive energy is relative to free atoms, and not to free molecules.", "An organic compound can lie far above the hull and still keep, since its bonds change only over high barriers.", "The groups are judged by their atoms' distances, and leave out bonds to metals.", "A label such as C1 counts that element's sites, in the structure's order.", "Our list of phases has no other structure of this formula, so none was compared.", "In a crystal of molecules, the gap in r²SCAN+rVV10 was typically 35 to 45% narrower than by G₀W₀ in our tests."], "values": {"formation_energy_eV_per_atom": -0.119, "energy_above_hull_meV_per_atom": 48, "cohesive_energy_eV_per_atom": 4.49, "band_gap_eV": 4.3, "gap_is_direct": false, "least_direct_gap_eV": 4.36, "density_g_per_cm3": 1.14, "volume_Å3_per_atom": 8.4, "magnetic_order": "none", "covalent_groups_of_non_metals_per_formula_unit": {"C4H18B12": 1}, "dimensions_of_bonding": 0, "is_polar": false, "nearest_neighbours_Å": {"C–H": 1.09, "H–B": 1.18, "C–C": 1.52}, "neighbours": {"C1": "1 C at 1.52 Å and 5 B (4 at 1.65 to 1.69 and 1 at 1.90 Å)", "C2": "3 H at 1.09 Å and 1 C at 1.52 Å", "H1, H2, H3, H4, H5 and H8": "1 B at 1.18 to 1.19 Å", "H6, H7 and H9": "1 C at 1.09 Å", "B1": "1 H at 1.18 Å, 2 C at 1.65 and 1.69 Å and 3 B (1 at 1.72, 1 at 1.77 and 1 at 1.89 Å)", "B2": "1 H at 1.18 Å, 5 B at 1.87 to 1.91 Å and 1 C at 1.90 Å", "B3 and B4": "1 H at 1.19 Å and 5 B at 1.73 to 1.91 Å", "B5 and B6": "1 H at 1.19 Å, 1 C at 1.67 to 1.69 Å and 4 B at 1.72 to 1.90 Å"}, "lowest_mixture_of_other_formulas": [{"formula": "CH4", "space_group": "I-43m", "share_of_atoms": 0.438, "formation_energy_eV_per_atom": -0.258, "structure_is_from": "the Materials Project"}, {"formula": "B14H16", "space_group": "C2/c", "share_of_atoms": 0.336, "formation_energy_eV_per_atom": -0.097, "structure_is_by_analogy": true}, {"formula": "B13C2", "space_group": "R-3m", "share_of_atoms": 0.226, "formation_energy_eV_per_atom": -0.093, "structure_is_from": "the Materials Project"}], "energy_above_that_mixture_meV_per_atom": 48}, "measured": ["Measured at an unlisted temperature: a = 14.693 Å, b = 7.639 Å, c = 12.067 Å and β = 113.57° (Zhang et al., Organometallics, 2013; COD 4082140). The relaxed volume is 8.0% smaller. In the measured cell, the relaxed fractional coordinates put every atom but H within 0.08 Å of its measured place, and every H within 0.86 Å. A measured place of H is often rough, above all where it was found with X-rays, which hardly see H and put it too near the atom that it is bonded to.", "Measured: volume 9.13 Å³/atom (296 K, diffraction)."], "structure": {"cell": {"a": 14.534, "b": 7.452, "c": 11.58, "beta": 114.41}, "sites": [["C", "8f", 0.101, 0.0751, 0.3068], ["C", "8f", 0.1883, 0.0545, 0.8683], ["H", "8f", -0.0014, 0.1286, 0.6255], ["H", "8f", 0.0853, 0.4929, 0.1125], ["H", "8f", 0.1016, 0.2209, 0.5094], ["H", "8f", 0.0968, 0.4154, 0.8779], ["H", "8f", 0.1334, 0.1205, 0.1144], ["H", "8f", 0.2092, 0.0612, 0.9702], ["H", "8f", 0.1664, 0.1887, 0.8291], ["H", "8f", 0.2262, 0.3084, 0.3643], ["H", "8f", 0.254, -0.0103, 0.3537], ["B", "8f", 0.0005, 0.0118, 0.1739], ["B", "8f", 0.0544, 0.2354, 0.3985], ["B", "8f", 0.0564, 0.4543, 0.3202], ["B", "8f", 0.0568, 0.3971, 0.1729], ["B", "8f", 0.0835, 0.8277, 0.667], ["B", "8f", 0.1374, 0.2881, 0.3125]], "relaxed_in": "r²SCAN+rVV10", "before_relaxation": {"source": "a measured one from the Crystallography Open Database", "space_group": "C2/c", "cell": {"a": 14.693, "b": 7.639, "c": 12.067, "beta": 113.57}, "sites": [["C", "8f", 0.099, 0.0814, 0.3046], ["C", "8f", 0.1851, 0.0466, 0.8654], ["H", "8f", 0.0018, 0.102, 0.637], ["H", "8f", 0.086, 0.478, 0.12], ["H", "8f", 0.092, 0.228, 0.483], ["H", "8f", 0.0925, 0.434, 0.872], ["H", "8f", 0.132, 0.123, 0.121], ["H", "8f", 0.1685, 0.1254, 0.9164], ["H", "8f", 0.1969, 0.1121, 0.8045], ["H", "8f", 0.219, 0.3, 0.365], ["H", "8f", 0.2439, 0.0177, 0.4133], ["B", "8f", 0.0018, 0.0199, 0.1779], ["B", "8f", 0.0522, 0.2365, 0.3931], ["B", "8f", 0.0541, 0.4506, 0.3175], ["B", "8f", 0.0575, 0.394, 0.1771], ["B", "8f", 0.0839, 0.8242, 0.6716], ["B", "8f", 0.1349, 0.2886, 0.3099]]}}, "notes_on_the_results": {"notes": ["DFT reaches this structure both by itself and after a learned potential has taken the relaxation's first steps. No distortion of lower symmetry was looked for, except any that an order of spins or orbitals brings, so the crystal may be unstable against one.", "Its volume ends 8% smaller than in the measured structure from which it began. The calculation leaves out thermal and zero-point expansion.", "The strongest bonds, judged by their lengths, form separate C₄H₁₈B₁₂ groups, and the shortest contact between those is H–H at 2.16 Å. Between atoms other than H it is B–B at 3.87 Å.", "The formation energy is relative to graphite, H₂ molecules and α-rhombohedral B.", "No moments survive from a start with parallel spins.", "The band gap is indirect, from the zone-boundary point k = (0.5, 0.5, 0) to a point near k = (0.56, 0, −0.17). The least direct gap lies at a point near k = (0, 0.44, 0). Here k is in the reciprocal axes of the conventional cell."]}, "run_times": {"relaxation_and_ground_state": ["The learned potential PET-MAD, first guess at the structure, which DFT may not use (68 atoms): 26 s on 4 vCPUs (Intel Xeon).", "r²SCAN+rVV10 single point, 2 runs (68 atoms, 15 k-points, spin-polarised): 8 to 12 s each on 16 vCPUs (AMD EPYC).", "r²SCAN+rVV10 relaxation, 4 runs (68 atoms): from 9 s (12 k-points, 3 steps) to 20 s (15 k-points, 11 steps) on 16 vCPUs (AMD EPYC), summing to 59 s.", "r²SCAN+rVV10 single point with band energies, 3 runs (68 atoms, 18 k-points): from 12 s (bands at 27 k-points) to 15 s (bands at 51 k-points) on 16 vCPUs (AMD EPYC), summing to 42 s.", "Together these used 34 vCPU-minutes."]}}